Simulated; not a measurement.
{"formula": "HfFeCo2", "space_group": "R-3m", "property": "orbital make-up of the electronic states", "method": {"name": "r²SCAN, with Löwdin's projections of the states", "program": "our DFT code", "known_error": "In our tests on 61 crystals, our DFT code and VASP agreed within 0.05 eV on a centre and 1 point on a share nine times in ten, but another choice of orbitals often changes a share by 10 to 60% of itself, and typically moves a centre by 0.1 eV, or by 0.3 for an early metal's d and 0.7 for a metal's p."}, "notes": ["Our DFT code projects the states on free atoms' orbitals, made orthogonal by Löwdin's method, and our own script averages over energy, so counts and shares are approximate.", "A shell's centre is the mean energy of the middle 80% of its filled states, over all its element's atoms, and its marks are the means around their 10% and 90% points. Its count includes its share of the bonds, so a formally empty shell has one too.", "Energies are from the Fermi level, and states are counted down to −12 eV, or −17 for Hf 5d. A shell may have gaps between its marks, so its centre is a mean and needn't be a level. Weight in a distant band can pull a mark far out, and the centre too.", "Densities of states are of both spins, and are converged to about 5%, except beside narrow peaks and in dips. Those at the Fermi level are averaged over about 0.1 eV, so beside a steep edge they take in its tail.", "The rest of the states lies in shells that aren't named, such as most elements' outer s, or in no orbital, as between the atoms. Most metals' empty p shells aren't projected on, so their neighbours' counts and shares take in part of that weight.", "These states are calculated without spin–orbit coupling, which would split Hf 5d.", "The remaining notes are on the crystal's structure and ground state.", "r²SCAN puts the magnetic metals Cr, Fe and Co too low in energy beside many of their compounds, so one that has been made can seem unstable, most of all where that element is among its competing phases.", "r²SCAN can give a metal moments that are too large, or that the real one lacks, and can choose the wrong order."], "structure": {"cell": {"a": 4.904, "c": 23.139}, "sites": [["Hf", "3a", 0, 0, 0], ["Hf", "6c", 0, 0, 0.1412], ["Fe", "3b", 0, 0, 0.5], ["Fe", "6c", 0, 0, 0.3343], ["Co", "18h", 0.1644, 0.8356, 0.2495]], "relaxed_in": "r²SCAN", "starting_structure": "a calculated one from the Alexandria database"}, "values": {"filled_shells": {"Hf 5d": {"electrons_per_atom": 3.2, "centre_eV": -2.79, "lower_mark_eV": -5.1, "upper_mark_eV": -0.7}, "Fe 3d": {"electrons_per_atom": 6.7, "centre_eV": -3.08, "lower_mark_eV": -4.9, "upper_mark_eV": -1.2}, "Co 3d": {"electrons_per_atom": 7.8, "centre_eV": -2.61, "lower_mark_eV": -4.4, "upper_mark_eV": -0.9}}, "states_at_the_fermi_level_per_eV_per_atom": 0.84, "mean_states_per_eV_per_atom_in_ranges_from_the_fermi_level": {"−1.5 to 0 eV": 0.81, "−0.3 to 0 eV": 0.67, "0 to 0.3 eV": 0.96, "0 to 1.5 eV": 1.09}, "shares_at_the_fermi_level_percent": {"Co 3d": 50, "Hf 5d": 22, "Fe 3d": 17, "the rest": 10}, "states_at_the_fermi_level_per_eV_per_atom_of_its_element": {"Hf 5d": 0.74, "Fe 3d": 0.58, "Co 3d": 0.85}}, "ground_state": {"method": "r²SCAN", "program": "our DFT code", "energy_above_hull_meV_per_atom": 96, "magnetic_order": "ferromagnetic"}, "notes_on_the_results": {"notes": ["Within 1.5 eV of the Fermi level the density of states, per eV and atom and averaged over about 0.1 eV, is highest (1.66) at +1.15 eV. Within 1.5 eV of the Fermi level it is lowest (0.52) at −0.75 eV."]}, "run_times": {"this_property": ["Our DFT code, r²SCAN single point with density of states (12 atoms, 9×9×9 k-mesh, 16×16×16 k-mesh for the density of states, spin-polarised): 95 s on 16 vCPUs (AMD EPYC)."]}}